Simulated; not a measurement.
{"formula": "CrSbO5", "space_group": "C2/c", "property": "band gap", "method": {"name": "HSE06, without phonons or spin–orbit coupling, but for the values that name the coupling", "program": "dft", "known_error": "In our tests on 44 magnetic insulators of 3d metals, HSE06 missed the measured gap, mostly an edge of absorption, by 0.7 eV on average, and was usually too wide."}, "notes": ["Whether the gap is direct is judged in the zone of the magnetic cell, which is twice as large as the crystal's primitive cell and folds its bands.", "That is with the moments along c, and is only an estimate, since a magnet's band edges may be other states in the two methods.", "The remaining notes are on the crystal's structure and ground state.", "r²SCAN+U can choose the wrong magnetic order, or give one to a crystal that really has none."], "structure": {"cell": {"a": 6.821, "b": 8.603, "c": 7.157, "beta": 112.81}, "sites": [["Cr", "4e", 0, 0.3328, 0.25], ["Sb", "4a", 0, 0, 0], ["O", "4e", 0, 0.9167, 0.25], ["O", "8f", 0.0971, 0.2103, 0.1213], ["O", "8f", 0.1915, 0.4429, 0.421]], "relaxed_in": "r²SCAN+U (U = 1 eV on Cr)", "starting_structure": "a calculated one from the Open Quantum Materials Database"}, "values": {"band_gap_eV": 2.38, "gap_type": "indirect", "least_direct_gap_eV": 2.55, "band_gap_with_spin_orbit_eV": 2.38, "sizes_of_the_largest_moments_within_atomic_spheres_μB": {"Cr": 0.78}}, "ground_state": {"method": "r²SCAN+U", "program": "dft", "energy_above_hull_meV_per_atom": 120, "band_gap_eV": 0.78, "band_gap_with_spin_orbit_eV": 0.78, "magnetic_order": "antiferromagnetic"}, "notes_on_the_results": {"notes": ["Spin–orbit coupling doesn't change the gap in r²SCAN+U on this structure, and so is taken not to change HSE06's."]}, "run_times": {"this_property": ["HSE06 single point with band energies (28 atoms, 3×3×3 k-mesh, bands at 7 k-points, spin-polarised): 80 s on 16 vCPUs (AMD EPYC)."]}}